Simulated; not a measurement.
{"formula": "Mg2AuInS4", "space_group": "I-42m", "property": "dielectric response", "method": {"name": "r²SCAN perturbation theory, at 0 K", "program": "dft", "known_error": "In our tests against measurements, in r²SCAN, electronic permittivities over 5, in transition metals' compounds, were typically 16% too high (12 crystals)."}, "notes": ["The indices and the reflectance, at normal incidence, hold well below the gap and above the vibrations, and the polarisability is by Clausius and Mossotti's relation. A single permittivity is a mean over directions, and the single index and the reflectance follow from the mean electronic permittivity. The principal indices are listed lowest first, and the birefringence is their spread.", "Tensors have x along a and y in the plane of a and b, and a Born tensor is that of the atom at its site's listed position, with a row for each direction of the field.", "The listed frequencies are harmonic, at Γ and transverse, with each degenerate set given once, and a negative one is imaginary. Stability away from Γ wasn't calculated.", "The values leave out spin–orbit coupling.", "The remaining notes are on the crystal's structure and ground state.", "The gap in r²SCAN is typically 20 to 30% too narrow, by our tests.", "With spin–orbit coupling a gap in r²SCAN is usually too narrow, so it needn't be nearer the real one than the gap without."], "caution": "Some of these results are doubtful; see the notes after them.", "values": {"static_permittivity": null, "electronic_permittivity": 5.57, "ionic_permittivity": null, "refractive_index": 2.36, "principal_refractive_indices": [2.288, 2.394, 2.394], "birefringence": 0.106, "reflectance_below_the_gap": 0.164, "electronic_polarisability_Å3_per_formula_unit": 26.9, "static_permittivity_tensor": null, "electronic_permittivity_tensor": [[5.73, 0, 0], [0, 5.73, 0], [0, 0, 5.23]], "born_charges_e": [{"site": "Mg", "mean": 1.98, "tensor": [[1.86, 0.05, 0], [-0.05, 1.86, 0], [0, 0, 2.23]]}, {"site": "Au", "mean": 1.23, "tensor": [[1.33, 0, 0], [0, 1.33, 0], [0, 0, 1.03]]}, {"site": "In", "mean": 2.82, "tensor": [[3.02, 0, 0], [0, 3.02, 0], [0, 0, 2.42]]}, {"site": "S", "mean": -2.0, "tensor": [[-2.02, -0.17, 0.3], [-0.17, -2.02, 0.3], [0.12, 0.12, -1.97]]}], "infrared_active_frequencies_cm-1": [-19, -19, 107, 164, 189, 281, 299, 333, 333, 348], "permittivity_that_each_adds": null, "other_optical_frequencies_cm-1": [136, 262, 272, 313, 338], "highest_polar_longitudinal_frequency_cm-1": 389}, "structure": {"cell": {"a": 5.773, "c": 11.212}, "sites": [["Mg", "4d", 0, 0.5, 0.25], ["Au", "2a", 0, 0, 0], ["In", "2b", 0, 0, 0.5], ["S", "8i", 0.2454, 0.2454, 0.3708]], "relaxed_in": "r²SCAN", "starting_structure": "a calculated one from the Alexandria database"}, "ground_state": {"method": "r²SCAN", "program": "dft", "energy_above_hull_meV_per_atom": 90, "magnetic_order": "none"}, "notes_on_the_results": {"notes": ["The static permittivity is too unsure to count as a result. A polar vibration, at 19i cm⁻¹, is too near zero to tell whether the crystal would distort, since for such a vibration a real frequency under 20 cm⁻¹ can't be told from an imaginary one. From the electrons and the real vibrations alone, the static permittivity would be 8.48 in the plane of a and b and 8.53 along c, with a mean of 8.50. That leaves out a polar vibration that came out imaginary or at zero, so a real crystal's value may be far higher for a field along that vibration's dipole.", "The lowest optical vibration's kinetic energy is 53% Au, 23% S and 15% Mg, and the highest one's 51% Mg and 49% S."]}, "run_times": {"this_property": ["r²SCAN DFPT Γ-point phonons, permittivity and Born charges with their ground state (8 atoms, 75 k-points, 7×7×7 k-mesh for the density and further k-points of its own for the field's response): 48 s on 16 vCPUs (Intel Xeon).", "r²SCAN DFPT Γ-point phonons with their ground state (8 atoms, 392 k-points): 88 s on 16 vCPUs (Intel Xeon).", "Together these used 36 vCPU-minutes."]}}